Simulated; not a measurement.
{"series": "Guests making the same hops into vacancies of amorphous W₃₉Si₂₃N₃₈, in which only the guest changes", "guest": "Zn", "host": "amorphous W₃₉Si₂₃N₃₈", "what": "One Zn atom on a site of W, hopping into a vacancy of that site's element beside it. A real glass needn't diffuse by vacancies, which can close up, above all when it's warm.", "method": "Plane-wave PAW DFT in our DFT code, in neutral cells at the host's own lattice, with a Gaussian smearing of 0.1 eV and no vibrational terms. r²SCAN relaxed the atoms to about 0.025 eV/Å, and ran climbing-image elastic bands to 0.06, at the one k-point (¼, ¼, ¼) and without the program's default test that a top has only one unstable direction. Its energies are single points with a search for lower electronic states, on a shifted 2×2×2 mesh, with a smooth cutoff centred on 510 eV, and are extrapolated to no smearing. PBEsol and RPBE have the same structures, scaled to the host's volume in that functional, with no relaxation or search of their own, so a very low barrier can come out negative. They start from r²SCAN's state, or for a foreign guest from V to Ni afresh, with a moment on it.", "search": "The learned potential PET-MAD-S 1.6 tried 24 random vacancies, each with up to three of its nearest like atoms. 21 stayed open at both ends of a hop with a barrier, and each took its easiest such hop. r²SCAN ran 12 of them for the host's own atom, and these are among those that it confirmed. So they aren't a fair sample of all its sites, and probably favour that atom over a guest. A guest starts from that atom's band. The potential also relaxed three bowed paths for it, and r²SCAN ran the lowest that went another way, if that was about as low. Other neighbours' hops, and the vacancy's way back round the guest, weren't tried.", "definitions": "The substitution energy is that of exchanging a host atom for the guest, with both elements as reservoirs. It and the binding count from any lower state to which the host relaxed once its atom was put back (host_settled_by_eV). A vacancy's formation energy is against its own element too. The binding is positive where the guest makes the vacancy cheaper to form. The barrier is the path's top over its start. The activation over the host's own atom is the guest's barrier, less that atom's on the same hop and less the binding. An element's reference is its crystal, relaxed in each functional: hexagonal close-packed Zn; body-centred cubic W. A rate is (kT/h) exp(−barrier/kT), with that prefactor assumed, for a guest that is already at the start. It ignores the hop back, and so is no rate of diffusion. Neighbours lie within 0.45 Å of the sum of the two covalent radii. Charges and volumes are Bader's, and are null where the program warned of unstable basins at or beside the guest, and for Be, whose charges proved erratic. Moments are Hirshfeld's, and in a host that is otherwise no magnet a small one on the cell alone may be an artefact. atoms_near lists those within 3.6 Å of the guest, by their x, y and z from it in Å. band is at the one k-point, and gives each image's distance of the guest from its start in Å, and its energy in eV. Of the other bands, an unfinished one was usually stopped as too high, so its top is no saddle, and one to no well ends under 0.05 eV below its top. band's_warnings are the program's own codes. estimated_change_at_a_relaxed_volume_eV comes from the pressures and the bulk modulus, and isn't included in any value.", "lab_check": "This sort of host hasn't been checked. In metallic glasses, changes between guests in the main method's mean activation over the host's own atom missed those in measured activation energies of diffusion by 105% of their size.", "known_errors": "Sites differ, and one guest's barriers in one host scatter by a median 60% of their mean. A missed path leaves a barrier too high. Twice as many bowed paths from another seed moved 48 barriers by a mean of 0.000 eV (0.0% of their mean size). Going from the one k-point to the mesh moved 1309 barriers of voids and vacancies by a mean of 0.05 eV (5% of their mean size), and a 3×3×3 mesh then moved 16 voids' barriers by a mean of 0.02 eV (1% of their mean size). VASP's r²SCAN, on the same structures, differed from 23 barriers by a mean of 0.005 eV (0.5% of their mean size). The test of a top's order left 13 voids' barriers unchanged, 12 of them in metallic glasses. Three more, in trial cells of nitrides, gave no comparison, as the repeat found a lower start. No larger cell was tried.", "the_host": {"cells": "3 periodic cells with no surface, chosen from four or five for a low energy and no strong Bragg peak, though so small a cell can be partly ordered or demixed. Learned potentials quenched them from the melt (NEP89, under 1 GPa, at about 7 and 30 K/ps), with springs to keep hot anions from pairing. The learned PET-MAD-S 1.6 annealed each briefly and kept whichever of 330 or more local disturbances, swaps of unlike atoms among them, lowered it, and r²SCAN relaxed it to about zero stress. Such a glass can still settle further, and a deposited film can be more porous, less pure or crystalline.", "atoms_in_a_cell": {"N": 43, "Si": 26, "W": 43}, "in_r²SCAN_without_spin": {"density_g_cm3": 10.99, "one_cell's_rough_bulk_modulus_GPa": 190, "states_at_the_Fermi_level_per_eV_and_atom": 0.27, "mean_Bader_charges_e": {"N": -1.89, "Si": 1.61, "W": 0.91}}}, "over_the_hops": {"on_W_sites": {"substitution_energy_eV": {"count": 4, "mean": {"r²SCAN": 0.42, "PBEsol": 0.56, "RPBE": 0.42}, "r²SCAN's_range": [-0.53, 1.54], "r²SCAN's_standard_error": 0.5, "methods'_agreement_beyond_0.05_eV": {"on_each_member's_sign": {"agree": 4, "disagree": 0}, "on_each_pair's_order": {"agree": 6, "disagree": 0}}}, "activation_over_the_host's_own_atom_eV": {"count": 1, "mean": {"r²SCAN": -1.93, "PBEsol": -1.73, "RPBE": -1.67}, "methods'_agreement_beyond_0.05_eV": {"on_each_member's_sign": {"agree": 1, "disagree": 0}}}}}, "hops": [{"hop": 1, "cell": 1, "between_sites_of": "W", "left_the_site": "With no vacancy beside it, the guest slid 1.0 Å off the site.", "no_binding": "The guest's places with and without the vacancy are 1.4 Å apart, so the difference between two sites might count as binding.", "substitution_energy_eV": {"r²SCAN": -0.53, "PBEsol": -0.35, "RPBE": -0.43}, "barrier_of_the_host's_own_atom_eV": {"r²SCAN": 1.34, "PBEsol": 1.42, "RPBE": 1.16}, "vacancy's_formation_energy_with_no_guest_eV": {"PBEsol": 0.91, "RPBE": 0.62}, "host_settled_by_eV": {"r²SCAN": 0.01}, "in_r²SCAN": {"with_no_vacancy": {"distance_from_the_site_Å": 1.0, "neighbours": {"N": {"count": 1, "shortest_Å": 1.99, "mean_Å": 1.99}, "Si": {"count": 2, "shortest_Å": 2.44, "mean_Å": 2.6}, "W": {"count": 6, "shortest_Å": 2.85, "mean_Å": 2.98}}, "charge_e": 0.59, "volume_Å³": 12.4, "moment_μB": 0.0}, "at_the_start": {"neighbours": {"N": {"count": 1, "shortest_Å": 2.07, "mean_Å": 2.07}, "Si": {"count": 2, "shortest_Å": 2.4, "mean_Å": 2.57}, "W": {"count": 6, "shortest_Å": 2.77, "mean_Å": 2.98}}, "charge_e": 0.48, "volume_Å³": 13.7, "moment_μB": 0.0}, "at_the_top": {"neighbours": {"N": {"count": 1, "shortest_Å": 1.98, "mean_Å": 1.98}, "Si": {"count": 2, "shortest_Å": 2.31, "mean_Å": 2.51}, "W": {"count": 5, "shortest_Å": 2.8, "mean_Å": 2.99}}, "charge_e": 0.6, "volume_Å³": 12.3, "moment_μB": 0.0}, "moving_most_across_the_top": "the guest", "at_the_end": {"neighbours": {"N": {"count": 2, "shortest_Å": 2.07, "mean_Å": 2.17}, "Si": {"count": 2, "shortest_Å": 2.37, "mean_Å": 2.45}, "W": {"count": 7, "shortest_Å": 2.84, "mean_Å": 2.94}}, "charge_e": 0.58, "volume_Å³": 11.3, "moment_μB": 0.0}, "jump_Å": 1.76, "neighbours_left_behind": 4, "other_atoms_that_moved_over_1_Å": [], "band": [[0.0, 0.0], [0.3, 0.06], [0.6, 0.21], [0.9, 0.39], [1.3, 0.49], [1.5, 0.46], [1.8, 0.39]], "moved_with_spin": false, "rise_in_the_cell's_pressure_from_start_to_top_GPa": 0.25, "estimated_change_at_a_relaxed_volume_eV": {"barrier": 0.0}}}, {"hop": 2, "cell": 1, "between_sites_of": "W", "no_binding": "Beside the vacancy the guest led to an arrangement that is lower for the host's own atom too, and that gain would count as binding.", "substitution_energy_eV": {"r²SCAN": -0.34, "PBEsol": -0.15, "RPBE": -0.28}, "barrier_of_the_host's_own_atom_eV": {"r²SCAN": 1.41, "PBEsol": 1.29, "RPBE": 1.21}, "in_r²SCAN": {"with_no_vacancy": {"distance_from_the_site_Å": 0.3, "neighbours": {"N": {"count": 2, "shortest_Å": 2.1, "mean_Å": 2.12}, "Si": {"count": 1, "shortest_Å": 2.58, "mean_Å": 2.58}, "W": {"count": 5, "shortest_Å": 2.78, "mean_Å": 2.95}}, "charge_e": 0.62, "volume_Å³": 13.3, "moment_μB": 0.0}, "at_the_start": {"neighbours": {"N": {"count": 2, "shortest_Å": 1.9, "mean_Å": 1.99}, "Si": {"count": 1, "shortest_Å": 2.4, "mean_Å": 2.4}, "W": {"count": 2, "shortest_Å": 2.76, "mean_Å": 2.94}}, "charge_e": 0.76, "volume_Å³": 13.2, "moment_μB": 0.0, "atoms_near": "N 1.85 -0.02 -0.42; N -1.39 1.06 -1.13; Si -1.73 -0.74 1.49; N -0.65 2.08 1.30; W 0.03 0.48 2.71; Si -1.11 2.59 -0.35; W -0.39 0.57 -3.04; N 0.75 -3.05 -0.26; N -1.71 -2.51 1.29; W 2.84 -1.37 -1.18; N -1.53 -2.68 -1.65; Si -0.92 -3.39 -0.14; Si -3.04 0.66 -1.64; W 0.61 -2.66 -2.34"}, "at_the_top": {"neighbours": {"N": {"count": 1, "shortest_Å": 1.88, "mean_Å": 1.88}, "Si": {"count": 1, "shortest_Å": 2.44, "mean_Å": 2.44}, "W": {"count": 1, "shortest_Å": 2.69, "mean_Å": 2.69}}, "charge_e": 0.69, "volume_Å³": 14.1, "moment_μB": 0.0, "atoms_near": "N 1.80 0.13 -0.55; Si -2.07 -0.36 1.25; N -1.76 1.40 -1.31; N 0.35 -2.60 -0.45; W -0.37 0.90 2.50; N -1.06 2.47 1.14; N -2.09 -2.12 1.04; Si -1.47 2.91 -0.53; Si -1.31 -3.01 -0.38; W 2.53 -0.87 -1.95; W -0.76 0.94 -3.18; W 0.21 -2.25 -2.56; Si 1.61 -2.91 0.77; Si 1.93 1.96 2.06; W 3.15 1.55 -0.22; N -1.93 -2.30 -1.87"}, "moving_most_across_the_top": "the guest", "at_the_end": {"neighbours": {"N": {"count": 1, "shortest_Å": 1.98, "mean_Å": 1.98}, "Si": {"count": 2, "shortest_Å": 2.44, "mean_Å": 2.5}, "W": {"count": 2, "shortest_Å": 2.6, "mean_Å": 2.75}}, "charge_e": 0.43, "volume_Å³": 13.8, "moment_μB": 0.0}, "jump_Å": 2.67, "neighbours_left_behind": 3, "other_atoms_that_moved_over_1_Å": [], "band": [[0.0, 0.0], [0.1, 0.12], [0.1, 0.19], [0.2, 0.19], [0.6, 0.24], [0.9, 0.18], [1.4, 0.08], [1.7, 0.06], [2.0, 0.04], [2.4, -0.04], [2.7, -0.09]], "moved_with_spin": false, "rise_in_the_cell's_pressure_from_start_to_top_GPa": 0.51, "estimated_change_at_a_relaxed_volume_eV": {"barrier": -0.01}}}, {"hop": 3, "cell": 2, "between_sites_of": "W", "substitution_energy_eV": {"r²SCAN": 1.54, "PBEsol": 1.59, "RPBE": 1.41}, "activation_over_the_host's_own_atom_eV": {"r²SCAN": -1.93, "PBEsol": -1.73, "RPBE": -1.67}, "barrier_of_the_host's_own_atom_eV": {"r²SCAN": 0.93, "PBEsol": 0.76, "RPBE": 0.6}, "vacancy's_formation_energy_with_no_guest_eV": {"r²SCAN": 1.03, "PBEsol": 1.45, "RPBE": 1.05}, "in_r²SCAN": {"with_no_vacancy": {"distance_from_the_site_Å": 0.3, "neighbours": {"Si": {"count": 3, "shortest_Å": 2.41, "mean_Å": 2.52}, "W": {"count": 6, "shortest_Å": 2.69, "mean_Å": 2.97}}, "charge_e": 0.39, "volume_Å³": 11.9, "moment_μB": 0.0}, "at_the_start": {"neighbours": {"Si": {"count": 3, "shortest_Å": 2.48, "mean_Å": 2.54}, "W": {"count": 7, "shortest_Å": 2.83, "mean_Å": 3.06}}, "charge_e": 0.28, "volume_Å³": 13.7, "moment_μB": 0.0}, "at_the_top": {"neighbours": {"Si": {"count": 3, "shortest_Å": 2.44, "mean_Å": 2.56}, "W": {"count": 6, "shortest_Å": 2.82, "mean_Å": 2.99}}, "charge_e": 0.3, "volume_Å³": 13.6, "moment_μB": 0.0, "atoms_near": "Si -2.38 0.34 -0.46; N 1.14 1.00 1.96; Si 2.43 0.50 -0.41; Si 1.10 -0.73 -2.38; W -1.21 -1.56 -2.01; W 1.07 -2.57 -0.48; W 1.68 -0.95 2.17; W 0.63 2.71 1.17; W -0.71 0.78 2.94; N 0.06 2.26 -2.28; N -1.60 -0.94 2.64; W -2.03 2.37 1.01; W -1.16 0.84 -3.02"}, "moving_most_across_the_top": "Si, 2.5 Å from the guest", "at_the_end": {"neighbours": {"N": {"count": 1, "shortest_Å": 2.06, "mean_Å": 2.06}, "Si": {"count": 2, "shortest_Å": 2.54, "mean_Å": 2.56}, "W": {"count": 6, "shortest_Å": 2.63, "mean_Å": 2.91}}, "charge_e": 0.34, "volume_Å³": 13.2, "moment_μB": 0.0}, "jump_Å": 1.76, "neighbours_left_behind": 5, "other_atoms_that_moved_over_1_Å": [], "band": [[0.0, 0.0], [0.2, 0.1], [0.2, 0.01], [0.2, -0.11], [0.4, -0.08], [0.8, 0.02], [1.1, -0.01], [1.5, -0.14], [1.8, -0.2]], "moved_with_spin": false, "rise_in_the_cell's_pressure_from_start_to_top_GPa": 0.05, "estimated_change_at_a_relaxed_volume_eV": {"barrier": 0.0}}}, {"hop": 4, "cell": 3, "between_sites_of": "W", "no_binding": "Beside the vacancy the guest led to an arrangement that is lower for the host's own atom too, and that gain would count as binding.", "doubts": ["Some of these results are doubtful; see the notes after them."], "substitution_energy_eV": {"r²SCAN": 1.0, "PBEsol": 1.14, "RPBE": 0.99}, "barrier_of_the_host's_own_atom_eV": {"r²SCAN": 2.19, "PBEsol": 2.25, "RPBE": 2.16}, "in_r²SCAN": {"with_no_vacancy": {"distance_from_the_site_Å": 0.4, "neighbours": {"N": {"count": 1, "shortest_Å": 2.0, "mean_Å": 2.0}, "Si": {"count": 1, "shortest_Å": 2.47, "mean_Å": 2.47}, "W": {"count": 6, "shortest_Å": 2.62, "mean_Å": 2.82}}, "charge_e": 0.36, "volume_Å³": 11.6, "moment_μB": 0.0}, "at_the_start": {"neighbours": {"N": {"count": 1, "shortest_Å": 2.01, "mean_Å": 2.01}, "Si": {"count": 2, "shortest_Å": 2.48, "mean_Å": 2.56}, "W": {"count": 6, "shortest_Å": 2.64, "mean_Å": 2.9}}, "charge_e": 0.28, "volume_Å³": 12.9, "moment_μB": 0.0, "atoms_near": "N -0.62 -0.19 1.90; Si 1.73 0.74 -1.61; Si 1.03 -2.42 -0.15; W -0.93 1.44 -2.01; W 2.70 0.26 0.69; W 0.85 0.73 2.65; W -2.47 -0.56 -1.60; Si -2.25 -0.71 1.89; W -0.90 2.80 0.68; W 0.39 -1.63 -2.55; N -3.05 -0.20 0.43; N 2.31 -1.95 1.06; Si 1.59 2.80 0.10; N -0.52 -3.19 0.02"}, "at_the_top": {"neighbours": {"N": {"count": 1, "shortest_Å": 1.91, "mean_Å": 1.91}, "Si": {"count": 1, "shortest_Å": 2.21, "mean_Å": 2.21}, "W": {"count": 2, "shortest_Å": 2.53, "mean_Å": 2.55}}, "charge_e": 0.42, "volume_Å³": 13.9, "moment_μB": 0.0}, "moving_most_across_the_top": "the guest", "at_the_end": {"neighbours": {"N": {"count": 3, "shortest_Å": 2.11, "mean_Å": 2.14}, "Si": {"count": 1, "shortest_Å": 2.48, "mean_Å": 2.48}, "W": {"count": 5, "shortest_Å": 2.82, "mean_Å": 3.09}}, "charge_e": 1.0, "volume_Å³": 10.7, "moment_μB": 0.0}, "jump_Å": 2.86, "neighbours_left_behind": 5, "other_atoms_that_moved_over_1_Å": [], "band": [[0.0, 0.0], [0.2, 0.52], [0.2, 0.7], [0.1, 0.01], [0.0, 0.3], [0.2, 0.47], [0.8, 1.14], [1.6, 1.56], [2.3, 1.41], [2.7, 1.3], [2.9, 1.21]], "moved_with_spin": false, "rise_in_the_cell's_pressure_from_start_to_top_GPa": 2.24, "estimated_change_at_a_relaxed_volume_eV": {"barrier": -0.05}}, "notes_on_the_results": {"doubts": ["At the start, a host atom lies over 1 Å from its place in the hop of the host's own atom.", "At the end, a host atom lies over 1 Å from its place in the hop of the host's own atom."]}}], "run_times": ["r²SCAN relaxations and elastic bands in our DFT code, for a hop into a vacancy, 4 runs (111 atoms): 34 to 45 s each on one H200.", "searches for lower electronic states, and single points in r²SCAN, PBEsol and RPBE, in our DFT code, 6 runs (111 to 112 atoms): 32 to 93 s each on one H200.", "a search for paths on the learned potential PET-MAD-S 1.6, 4 runs (111 atoms): 388 to 488 s each on 4 vCPUs (Intel Xeon).", "r²SCAN relaxations and elastic bands in our DFT code, for a hop into a vacancy, 4 runs (111 atoms): 27 to 58 s each on one H100.", "searches for lower electronic states, and single points in r²SCAN, PBEsol and RPBE, in our DFT code, 10 runs (111 to 112 atoms): 29 to 132 s each on one H100.", "r²SCAN relaxations in our DFT code, of a guest on the host's site, 4 runs (112 atoms): 146 to 202 s each on 8 vCPUs (AMD EPYC 9755).", "r²SCAN relaxation of an element's crystal in our DFT code, 2 runs (1 to 2 atoms): 9 s each on 8 vCPUs (AMD EPYC).", "PBEsol relaxation of an element's crystal in our DFT code, 2 runs (1 to 2 atoms): 6 to 7 s each on 8 vCPUs (AMD EPYC).", "RPBE relaxation of an element's crystal in our DFT code, 2 runs (1 to 2 atoms): 7 to 8 s each on 8 vCPUs (AMD EPYC)."]}